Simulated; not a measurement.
{"formula": "LaBiO4", "space_group": "C2/c", "property": "self-trapping of a carrier as a small polaron", "of": {"carrier": "electron"}, "method": {"name": "r²SCAN supercell at one k-point, searched from several distortions in PBEsol, with the carrier's self-interaction avoided by taking its energy from an orbital of the distorted, neutral cell and its forces from a run with a twentieth of it, and corrected for the cell's size", "program": "VASP 6.6.1, with our DFT code for the permittivities, and pydefect 0.10.1 for the correction", "known_error": "In 34 cases in oxides and halides, of which only three were free holes, it agreed with measurement on whether a carrier traps itself."}, "notes": ["The values leave out spin–orbit coupling.", "The remaining notes are on the crystal's structure and ground state.", "The gap in r²SCAN is typically 20 to 30% too narrow, by our tests."], "caution": "Some of these results are doubtful; see the notes after them.", "values": {"trapping_energy_eV": null}, "structure": {"cell": {"a": 7.433, "b": 11.575, "c": 5.333, "beta": 128.98}, "sites": [["La", "4e", 0, 0.139, 0.25], ["Bi", "4e", 0, 0.5952, 0.25], ["O", "8f", 0.159, 0.2882, 0.6624], ["O", "8f", 0.2306, 0.4706, 0.2215]], "relaxed_in": "r²SCAN", "starting_structure": "a calculated one from the Open Quantum Materials Database"}, "ground_state": {"method": "r²SCAN", "program": "our DFT code", "energy_above_hull_meV_per_atom": 18, "magnetic_order": "none"}, "notes_on_the_results": {"notes": ["The supercell has 60 atoms, and its images lie 10.5 Å apart. In that cell, at one mean-value k-point, away from Γ, VASP relaxed two starting distortions with PBEsol, and then with r²SCAN the lowest that stayed localised. In r²SCAN, at that k-point, the undistorted cell's lowest empty orbital is 67% on O and 28% on Bi, counting only what lies within spheres about the atoms, which would miss much of it if it is s-like. The electron's level is the energy of the lowest empty orbital of the distorted, neutral cell.", "The numbers below aren't settled, and the electron may not be trapped at all, since it is spread over many atoms, and bound only by the correction for the cell's size.", "A localised electron gains only 0.05 eV over a free one at the conduction-band bottom, which is too little to tell whether it traps itself. Its level lies 0.94 eV below that edge, and the distortion costs 0.89 eV of that.", "22% of its orbital is on one Bi, with 63% in all on six O nearby. The Bi's 6 bonds to O, of 2.05 to 2.29 Å, lengthen by between 0.06 and 0.20 Å.", "These energies already include pydefect's correction for the cell's small size, mostly for the ions' polarisation beyond it. It lowers the electron's energy by 0.29 eV and deepens its level by 0.56 eV, but those parts depend on the supercell, and only the totals belong to the crystal. The correction uses a high-frequency permittivity of 4.7 to 5.5 by axis, and a static permittivity of 14 to 22 by axis.", "Hopping barrier: not settled, since at a hop's midpoint the carrier spreads too far for this cell to show whether it is still bound.", "The remaining notes are on the crystal's structure and ground state.", "The crystal lies 18 meV per atom above another structure of this formula, one from our own calculations in space group P2_1/c."]}, "run_times": {"this_property": ["Our DFT code, r²SCAN single point (12 atoms, 48 k-points): 10 s on 4 vCPUs (AMD EPYC).", "Our DFT code, r²SCAN DFPT Γ-point phonons, permittivity and Born charges with their ground state (12 atoms, 90 k-points, further k-points of its own for the field's response): 91 s on 16 vCPUs (AMD EPYC).", "pydefect, finite-size charge corrections, 3 runs: 3 to 4 s each on 4 vCPUs (AMD EPYC), summing to 10 s."]}}